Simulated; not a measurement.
{"material": "amorphous SiO₂/largely crystalline HfO₂ with an oxide layer of 75% V and 25% Tc", "family": "dipole layers between amorphous silica and largely crystalline hafnia", "design": {"dopant": "Tc", "codopant": "V", "share": 75}, "added_cations_1e14_per_cm2": {"Tc": 1.81, "V": 5.44}, "method": "Learned potentials made this structure. NEP89 quenched the two films, and PET-MAD relaxed them, and then, with every mass set to 25 u, melted the middle of the stack at 5000 K, held it at 3200 K for 4.5 ps, cooled it to 1400 K in 9 ps and then to 100 K, and relaxed it. r²SCAN at 500 eV (PAW, Γ point, dipole correction) then relaxed it for up to 12 steps, towards 0.12 eV/Å. Atoms tagged 0 stayed where the potentials put them, and those tagged 2 moved as one body. The undoped stacks' and crystalline oxides' values were calculated beforehand in the DFT code, with the same PAW files. A threshold shift is the vacuum step of a blank, which is the same stack with a layer of HfO₂, less this stack's. In trials with Tc alone, no chain of bonds joined the silica to the hafnia in 8 of 11 cells. The shift of such a cell is that of two separate faces with the oxide between them, and not of a bonded gate stack.", "check_against_measurements": "This method missed its check: for six elements, differences between mean shifts were 0.32 V off, where 0.25 was allowed and predicting no change gives 0.44. That supports a large change's direction, and not its size. The other quantities are unchecked. No measured shift was compared for Tc. No measured shift was compared for V.", "limits": "There is no silicon channel, gate metal or fixed charge, and the layer was put at the interface by hand. The potentials have no explicit long-range electrostatics. PET-MAD's energies favour large dipoles more than r²SCAN's do, so it probably exaggerates differences between layers. The slab's free faces can set its gap. The melt's height is fixed by an assumed volume for each oxide, which the added thickness mostly repeats.", "note": "This is one small glass. Its step scatters from glass to glass by 0.6 to 1.2 V, depending on the layer, so only the mean of many is a prediction. A state's shares are as the DFT code divides it among the atoms, and another division would give other shares.", "zero_of_the_shifts": "The blank only adds HfO₂ to HfO₂, which should shift nothing, yet its vacuum step lies 0.26 ± 0.05 V from that of the stack with no layer, for an unknown cause. So the zero of these shifts is unsure by about that much, and those from the blank were mostly more negative than the measured ones. This layer's mean shift is negative from the blank and positive from the stack with no layer, so the calculation doesn't show which way it moves a threshold.", "r2SCAN": {"vacuum_step_hafnia_less_silica_eV": -0.453, "slab_gap_eV": 0.735, "highest_filled_state_shares": {"O": 0.94, "Si": 0.0, "Hf": 0.05, "V": 0.0, "Tc": 0.0}, "lowest_empty_state_shares": {"O": 0.46, "Si": 0.0, "Hf": 0.0, "V": 0.14, "Tc": 0.4}, "threshold_shift_V": -1.067, "largest_force_left_eV_per_angstrom": 1.036, "dopants": {"Tc": {"effective_coordination_number": 3.85, "oxygen_bond_angstrom": 1.712, "share_of_its_oxygens_on_Si": 0.0, "share_of_its_oxygens_on_Hf": 0.25}, "V": {"effective_coordination_number": 3.7, "oxygen_bond_angstrom": 1.698, "share_of_its_oxygens_on_Si": 0.05, "share_of_its_oxygens_on_Hf": 0.55}}, "Si_O_Si_bridges": 45, "oxygens_on_one_Si": 5, "O_O_bonds": 0}, "structure_from_the_learned_potentials": {"cell_angstrom": [10.5, 10.5, 31.0], "elements": "O Si O Si O O O Si O O Si Si O O Si Si O Si O Si O O O O O O Si O O Si Si O Si O O O O O O O O O Si O Si Si Si Si O O O O O O O O Si Si O O O O Si Si O O Si O O O O Si O O Hf O Hf O O O O O O O Hf Hf O Hf O O O O O O O O O O O Hf O Hf O O O Hf Hf O Hf O Hf O O O O Hf O O O O O Hf Hf Hf O Hf O Hf O O O O O Hf Hf O Hf Hf Hf O Hf O Hf O O O O O O O O V O O Tc O V V O O O O O O O Tc O O V V V O O O", "tags": "100110101110011100010110001110011100100000011001011110001000101100111110121121111111111222122111222222212111222122212121222111112221211222211122111111111111111111111111111111", "positions_angstrom": [[3.726, 4.446, 11.976], [8.084, 5.656, 6.775], [2.458, 1.23, 7.972], [0.743, 1.364, 12.256], [4.248, 6.163, 10.077], [4.621, 7.228, 5.68], [2.265, 3.206, 10.063], [8.967, 0.831, 7.36], [5.372, 6.56, 12.36], [6.391, 8.643, 11.065], [2.332, 3.766, 11.592], [7.81, 8.662, 6.977], [7.625, 8.585, 8.61], [8.528, 6.611, 10.828], [4.864, 5.425, 11.361], [7.084, 9.403, 9.849], [8.011, 5.58, 8.404], [2.859, 3.557, 5.942], [8.404, 7.239, 6.448], [8.857, 6.44, 12.416], [5.014, 1.647, 7.418], [10.357, 6.954, 12.787], [10.215, 2.596, 12.157], [6.356, 9.006, 6.345], [0.539, 3.223, 8.14], [4.599, 8.04, 8.144], [6.147, 2.77, 11.334], [9.286, 4.204, 10.261], [4.545, 7.83, 15.71], [5.016, 5.669, 6.094], [3.93, 6.607, 8.57], [5.051, 2.037, 12.286], [1.23, 7.382, 9.384], [1.293, 4.907, 12.09], [9.648, 1.973, 6.411], [4.716, 5.544, 7.672], [0.612, 0.385, 10.978], [10.43, 6.488, 9.128], [6.643, 5.344, 6.01], [5.637, 10.237, 8.934], [2.336, 6.854, 8.328], [2.965, 3.714, 7.554], [6.07, 1.26, 8.565], [7.689, 2.573, 11.803], [6.31, 7.888, 12.522], [10.417, 3.417, 6.621], [4.815, 8.59, 6.614], [1.378, 6.558, 12.347], [9.85, 0.458, 8.654], [8.679, 9.773, 10.465], [3.473, 0.096, 13.343], [2.236, 2.255, 12.402], [1.728, 7.174, 10.897], [3.967, 4.629, 5.348], [7.546, 1.38, 7.918], [0.984, 8.976, 9.22], [3.867, 1.655, 13.369], [3.644, 0.997, 6.83], [3.87, 9.921, 6.399], [9.304, 4.615, 6.391], [6.063, 4.382, 11.122], [1.226, 3.705, 5.639], [9.081, 5.697, 9.612], [8.976, 3.567, 11.738], [8.76, 9.914, 6.572], [3.258, 1.998, 5.583], [10.256, 10.027, 9.867], [5.513, 8.833, 13.506], [5.958, 2.195, 9.848], [8.78, 4.841, 12.738], [8.496, 10.371, 14.163], [2.073, 2.758, 8.506], [8.404, 1.381, 19.158], [3.173, 9.03, 23.831], [8.23, 3.551, 19.863], [1.724, 4.866, 21.687], [1.42, 7.915, 24.116], [2.984, 5.065, 19.517], [10.206, 7.679, 19.639], [1.431, 2.046, 21.846], [8.17, 10.494, 21.514], [7.94, 5.23, 20.73], [4.903, 2.433, 22.113], [6.067, 0.208, 19.525], [3.344, 1.257, 21.556], [3.15, 6.232, 21.388], [2.918, 10.193, 20.339], [10.171, 0.002, 25.219], [8.42, 4.1, 25.645], [4.919, 4.099, 25.652], [6.673, 8.052, 20.172], [8.422, 1.294, 25.594], [1.423, 9.354, 25.643], [4.843, 7.669, 21.966], [8.181, 3.1, 14.836], [9.909, 1.224, 16.042], [10.17, 9.03, 23.83], [8.42, 9.352, 25.645], [4.92, 6.543, 25.595], [3.172, 5.25, 25.221], [10.168, 1.253, 23.634], [3.173, 10.499, 25.222], [1.418, 6.544, 25.588], [10.484, 5.032, 19.097], [1.417, 1.295, 25.591], [9.972, 1.288, 21.51], [8.625, 8.85, 20.5], [1.766, 3.676, 15.424], [6.671, 0.0, 25.221], [3.173, 3.78, 23.83], [8.419, 2.664, 24.119], [10.489, 10.028, 20.683], [6.667, 3.781, 23.832], [3.172, 1.253, 23.639], [4.921, 9.351, 25.648], [1.539, 3.718, 20.125], [6.665, 6.504, 23.639], [3.363, 2.602, 20.035], [6.668, 9.032, 23.829], [7.186, 1.276, 16.79], [10.17, 6.502, 23.635], [8.419, 7.915, 24.119], [6.669, 5.249, 25.223], [1.53, 8.763, 20.174], [8.299, 2.52, 21.888], [3.614, 8.724, 14.062], [5.074, 5.293, 20.942], [4.81, 9.001, 20.297], [1.424, 4.102, 25.645], [3.172, 6.503, 23.637], [4.924, 1.294, 25.597], [1.176, 9.334, 18.03], [8.422, 6.541, 25.589], [4.706, 3.996, 19.33], [6.652, 6.504, 21.537], [10.172, 3.778, 23.83], [4.921, 7.913, 24.12], [1.422, 2.664, 24.118], [10.172, 5.25, 25.218], [8.183, 6.479, 18.093], [6.524, 1.293, 21.505], [2.272, 9.16, 15.562], [4.92, 2.663, 24.122], [6.669, 1.255, 23.637], [1.608, 3.069, 17.996], [3.267, 7.656, 19.87], [0.626, 0.465, 13.58], [9.006, 3.458, 17.501], [7.754, 7.393, 13.102], [4.996, 10.424, 21.742], [2.468, 7.244, 13.32], [4.19, 7.58, 17.322], [0.153, 6.85, 17.011], [1.675, 7.788, 21.884], [8.54, 2.365, 16.276], [3.931, 2.465, 14.69], [1.226, 8.429, 16.664], [7.354, 0.366, 18.4], [10.218, 8.919, 15.61], [6.353, 2.799, 20.136], [8.366, 7.677, 22.027], [8.177, 9.427, 18.42], [2.481, 1.128, 16.417], [10.154, 2.803, 20.189], [4.153, 3.415, 17.372], [2.627, 2.796, 16.59], [2.518, 7.222, 17.237], [4.678, 8.964, 18.131], [6.774, 5.646, 17.411], [9.941, 10.39, 14.789], [9.9, 6.439, 18.448], [6.91, 5.468, 15.847], [6.734, 4.15, 18.254], [5.16, 6.201, 17.946]]}, "structure_after_r2SCAN": {"cell_angstrom": [10.5, 10.5, 31.0], "elements": "O Si O Si O O O Si O O Si Si O O Si Si O Si O Si O O O O O O Si O O Si Si O Si O O O O O O O O O Si O Si Si Si Si O O O O O O O O Si Si O O O O Si Si O O Si O O O O Si O O Hf O Hf O O O O O O O Hf Hf O Hf O O O O O O O O O O O Hf O Hf O O O Hf Hf O Hf O Hf O O O O Hf O O O O O Hf Hf Hf O Hf O Hf O O O O O Hf Hf O Hf Hf Hf O Hf O Hf O O O O O O O O V O O Tc O V V O O O O O O O Tc O O V V V O O O", "tags": "100110101110011100010110001110011100100000011001011110001000101100111110121121111111111222122111222222212111222122212121222111112221211222211122111111111111111111111111111111", "positions_angstrom": [[3.669, 4.443, 11.986], [8.084, 5.656, 6.775], [2.458, 1.23, 7.972], [0.706, 1.384, 12.234], [4.228, 6.132, 10.067], [4.621, 7.228, 5.68], [2.249, 3.209, 10.056], [8.967, 0.831, 7.36], [5.258, 6.589, 12.353], [6.379, 8.664, 11.102], [2.281, 3.765, 11.585], [7.81, 8.662, 6.977], [7.625, 8.585, 8.61], [8.486, 6.592, 10.817], [4.81, 5.416, 11.378], [7.086, 9.386, 9.863], [8.011, 5.58, 8.404], [2.859, 3.557, 5.942], [8.404, 7.239, 6.448], [8.779, 6.389, 12.407], [5.014, 1.647, 7.418], [10.275, 6.926, 12.762], [10.176, 2.6, 12.087], [6.356, 9.006, 6.345], [0.539, 3.223, 8.14], [4.599, 8.04, 8.144], [6.101, 2.753, 11.298], [9.292, 4.212, 10.223], [4.312, 7.86, 15.782], [5.016, 5.669, 6.094], [3.93, 6.607, 8.57], [5.009, 1.978, 12.227], [1.231, 7.384, 9.385], [1.236, 4.908, 12.066], [9.648, 1.973, 6.411], [4.716, 5.544, 7.672], [0.592, 0.347, 11.003], [10.43, 6.488, 9.128], [6.643, 5.344, 6.01], [5.637, 10.237, 8.934], [2.336, 6.854, 8.328], [2.965, 3.714, 7.554], [6.07, 1.26, 8.565], [7.67, 2.529, 11.659], [6.233, 7.882, 12.548], [10.417, 3.417, 6.621], [4.815, 8.59, 6.614], [1.305, 6.551, 12.343], [9.85, 0.458, 8.654], [8.679, 9.75, 10.447], [3.397, 0.085, 13.289], [2.17, 2.26, 12.374], [1.703, 7.179, 10.908], [3.967, 4.629, 5.348], [7.546, 1.38, 7.918], [0.984, 8.976, 9.22], [3.837, 1.639, 13.352], [3.644, 0.997, 6.83], [3.87, 9.921, 6.399], [9.304, 4.615, 6.391], [6.024, 4.377, 11.192], [1.226, 3.705, 5.639], [9.078, 5.709, 9.603], [8.934, 3.55, 11.666], [8.76, 9.914, 6.572], [3.258, 1.998, 5.583], [10.251, 10.016, 9.86], [5.419, 8.791, 13.564], [5.873, 2.257, 9.79], [8.718, 4.783, 12.711], [8.454, 10.028, 13.422], [2.073, 2.758, 8.506], [7.479, 1.943, 18.861], [2.291, 9.45, 23.756], [7.519, 4.004, 19.84], [0.799, 5.27, 21.574], [0.539, 8.336, 24.041], [2.105, 5.474, 19.432], [9.317, 8.049, 19.492], [0.569, 2.446, 21.799], [7.299, 10.963, 21.322], [6.991, 5.723, 20.546], [4.025, 2.877, 22.007], [5.18, 0.686, 19.392], [2.468, 1.656, 21.488], [2.239, 6.644, 21.351], [2.048, 10.575, 20.277], [9.29, 0.423, 25.144], [7.538, 4.52, 25.57], [4.037, 4.52, 25.577], [5.808, 8.472, 20.094], [7.541, 1.714, 25.519], [0.542, 9.774, 25.568], [3.964, 8.127, 21.886], [7.037, 2.756, 14.241], [8.948, 1.08, 15.566], [9.289, 9.45, 23.755], [7.538, 9.772, 25.57], [4.039, 6.963, 25.52], [2.291, 5.67, 25.146], [9.286, 1.673, 23.559], [2.291, 10.919, 25.147], [0.536, 6.964, 25.513], [9.356, 5.289, 19.034], [0.535, 1.716, 25.516], [9.132, 1.637, 21.472], [7.763, 9.264, 20.41], [1.565, 3.927, 15.19], [5.79, 0.421, 25.146], [2.292, 4.2, 23.755], [7.538, 3.085, 24.044], [9.645, 10.39, 20.611], [5.785, 4.201, 23.756], [2.291, 1.673, 23.564], [4.04, 9.771, 25.573], [0.653, 4.115, 20.027], [5.784, 6.924, 23.564], [2.451, 3.009, 19.97], [5.787, 9.452, 23.754], [6.269, 1.458, 16.509], [9.289, 6.922, 23.56], [7.538, 8.336, 24.044], [5.788, 5.669, 25.148], [0.671, 9.13, 20.063], [7.469, 2.953, 21.802], [3.484, 8.751, 14.075], [4.145, 5.718, 20.989], [3.939, 9.409, 20.245], [0.542, 4.522, 25.57], [2.29, 6.923, 23.562], [4.043, 1.714, 25.522], [0.658, 9.483, 17.838], [7.541, 6.961, 25.514], [3.834, 4.423, 19.399], [5.77, 6.954, 21.472], [9.29, 4.198, 23.755], [4.039, 8.333, 24.045], [0.541, 3.084, 24.042], [9.29, 5.67, 25.143], [7.494, 6.941, 17.552], [5.655, 1.787, 21.397], [2.052, 9.281, 15.522], [4.038, 3.083, 24.047], [5.788, 1.675, 23.562], [0.854, 3.592, 17.792], [2.406, 8.034, 19.798], [0.491, 0.576, 13.621], [8.344, 3.545, 16.482], [7.644, 7.285, 13.11], [4.166, 10.873, 21.635], [2.355, 7.26, 13.346], [3.719, 7.657, 17.335], [-0.326, 7.052, 17.088], [0.793, 8.193, 21.784], [7.627, 2.268, 15.703], [3.867, 2.439, 14.662], [0.894, 8.551, 16.51], [6.472, 0.799, 18.277], [9.974, 8.884, 15.27], [5.542, 3.33, 20.019], [7.484, 8.12, 21.946], [7.35, 9.888, 18.375], [1.888, 1.474, 16.424], [9.362, 3.053, 20.077], [3.572, 3.677, 17.414], [2.054, 3.135, 16.598], [2.072, 7.275, 17.053], [4.008, 9.117, 18.097], [6.197, 5.774, 17.169], [9.621, 10.301, 14.413], [9.07, 6.794, 18.29], [6.106, 5.434, 15.642], [6.599, 4.377, 17.991], [4.602, 6.242, 18.024]]}, "run_times": ["melt and quench of 2 cells with the learned potential PET-MAD, 64 runs (174 atoms): 2,580 to 5,944 s each on 4 vCPUs (AMD EPYC, Intel Xeon).", "r²SCAN relaxation, 127 runs (174 atoms): 127 to 1,290 s each on 16 vCPUs (AMD EPYC, Intel Xeon).", "HSE06 single point, 4 runs (174 atoms): 1,443 to 2,003 s each on 16 vCPUs (Intel Xeon)."]}